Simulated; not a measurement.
{"formula": "Sn2SeS3", "space_group": "R-3m", "property": "electric field gradients and quadrupole couplings", "method": {"name": "r²SCAN+rVV10", "program": "dft", "known_error": "In our tests on 74 crystals, 83 quadrupole couplings of various elements lay typically 10% from the measured ones, and within 25% four times in five, though small ones can be far off."}, "notes": ["The gradients are for atoms at rest. Vzz is the tensor's principal value of largest size. A coupling is the size of eQVzz/h, for the isotope's tabulated quadrupole moment Q (Stone, IAEA, INDC(NDS)-0833, 2021). A site's number counts its element's sites in the structure's order.", "Spin–orbit coupling is left out, which can move the gradients at and beside Sn. In our tests it moved some heavy elements' by next to nothing, and Bi's in Bi₂Se₃ by over half.", "The remaining notes are on the crystal's structure and ground state.", "The gap in r²SCAN+rVV10 is typically 20 to 30% too narrow, by our tests."], "values": {"sites": {"Sn1": {"Vzz_1e21_V_per_m2": 1.51, "asymmetry": 0.0}, "Sn2": {"Vzz_1e21_V_per_m2": -1.89, "asymmetry": 0.71}, "Se": {"Vzz_1e21_V_per_m2": -6.65, "asymmetry": 0.0}, "S": {"Vzz_1e21_V_per_m2": -5.45, "asymmetry": 0.18, "Vzz_axis": "along c", "isotope": "33S", "quadrupole_coupling_size_MHz": 9.15, "highest_NQR_line_MHz": 4.6}}}, "structure": {"cell": {"a": 7.4, "c": 18.388}, "sites": [["Sn", "3a", 0, 0, 0], ["Sn", "9e", 0.5, 0, 0], ["Se", "6c", 0, 0, 0.2453], ["S", "18h", 0.1662, 0.8338, 0.5879]], "relaxed_in": "r²SCAN+rVV10", "starting_structure": "a calculated one from the Alexandria database"}, "ground_state": {"method": "r²SCAN+rVV10", "program": "dft", "energy_above_hull_meV_per_atom": 8, "magnetic_order": "none"}, "notes_on_the_results": {"notes": ["By Löwdin's projections, S's p orbital along the axis of Vzz holds 1.64 electrons, and the two across it 1.46 each on average. These counts move charge from anions to cations, so they compare only between sites with like neighbours, and to about 0.03 electron. In our tests an imbalance of under 0.2 electron followed the gradient poorly."]}, "run_times": {"this_property": ["r²SCAN+rVV10 single point with electric field gradients (12 atoms, 5×5×5 k-mesh): 19 s on 4 vCPUs (Intel Xeon).", "r²SCAN+rVV10 single point (12 atoms, 5×5×5 k-mesh): 29 s on 4 vCPUs (Intel Xeon).", "Together these used 3.2 vCPU-minutes."]}}